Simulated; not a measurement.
{"fragment": "Ir(CH2CHCH2)(CH2CCH2)", "formula": "IrC6H9", "face": "Ir(111)", "about": "Part of a network of reactions for the thermal atomic layer deposition of Ir on itself. The slab was cut from the crystal at rev-vdW-DF2's lattice (a = 3.859 Å), and is 11.1 Å thick, with its lowest 67% of atoms held. In rev-vdW-DF2's tests of this slab with Cl, CO and an adatom, a finer k-mesh than the energies' moved an energy of adsorption by up to 0.02 eV (1.0%), a wider cell (where the site was the same) by 0.05 eV (2.3%), and more held layers by 0.06 eV (2.9%), where the percentages are of those energies' mean size.", "method": "Plane-wave PAW DFT. rev-vdW-DF2 made the structures and vibrations, from starts that learned potentials proposed, and r²SCAN+rVV10, optB88-vdW and RPBE are single points on those structures. optB88-vdW is close kin to rev-vdW-DF2, so their agreement shows little, and RPBE has no dispersion, so it binds large fragments too weakly. A star marks what is adsorbed. Each fragment is alone in its cell on a clean face, where a film that grows is crowded and rough. Energies are electronic, with no zero-point energy unless they say so. The slab is Ir96, with its lowest 64 atoms held, in a cell of 1.03 nm² by 30 Å, with a dipole correction. Its k-mesh is 2×2 shifted for structures and 3×3 shifted for energies, which are extrapolated from a Gaussian smearing of 0.2 eV. Each energy had a search for lower electronic states. rev-vdW-DF2's also tested for a magnet, and the other methods have spin only where it found one. Free molecules and solids were relaxed in rev-vdW-DF2 too, in cells and meshes of their own, and each method has one cutoff for them and the slab. Atoms count as bonded within 1.22 times the sum of their covalent radii plus 0.1 Å, and hollows of different stacking aren't told apart. Wavenumbers are with the slab held still, so by the reduced mass the stretch of a bond to one of its atoms is too low, by up to about half where that atom is much the lighter.", "search": "The learned potential PET-MAD relaxed 112 starts, which were made by docking it at random sites. It then tried 96 changes to the lowest. Another learned potential relaxed 144 more starts. DFT relaxed 6 of the proposed structures. Its state came from none of those searches' starts, but from a second search or a saddle's descent.", "known_errors": ["Against 9 binding energies of H, O and small molecules on Ru, Rh and Ir, derived from measurements, the mean absolute error was 0.33 eV (29% of the mean size) in rev-vdW-DF2, 0.49 (43%) in r²SCAN+rVV10, 0.33 (29%) in optB88-vdW and 0.29 (25%) in RPBE. In rev-vdW-DF2, all of them were too strong. RPBE's error is mostly that of NH₃ and two alkanes, which it binds too weakly or not at all. In rev-vdW-DF2, 7 differences between them of over 0.2 eV (0.61 on average) were 25% off, and 100% had the right sign. So rev-vdW-DF2 missed our pass mark (0.2 eV and 25%, with differences under 50% off and 85% right in sign). Trends between faces are barely tested. No measured case had a halogen, a precursor or a large ligand, or was on Mo or a compound.", "In all 26 whole reactions that were checked against tabulated enthalpies (of metal halides, carbonyls and RuO₄), all four methods put the way from the gaseous precursor to the film too far uphill, by a mean 1.6 to 1.9 eV a molecule (47% to 57% of the mean size). Their spread doesn't show this error, and how it's shared among the steps is unknown.", "A random 75 early fragments were searched again, about three times as hard and from another seed. In rev-vdW-DF2 that found a state over 0.1 eV lower (3% of a mean formation energy) in 6 of them, by at most 0.8 eV. The larger ones among them had had about 50 to 65 starts on PET-MAD, where later ones have 112."], "first_starts_that_became_something_else_on_PET-MAD": {"Ir(CH2CCH2)* + CH2CHCH2*": 2, "IrH(CH2CCH2)2*": 1, "Ir(CH2CCH2)* + CH2CCH2* + H*": 1}, "formation_energy_eV": {"reaction": "Ir(solid) + 6 CH4(g) → Ir(CH2CHCH2)(CH2CCH2)* + 7.5 H2(g)", "rev-vdW-DF2": 4.86, "r²SCAN+rVV10": 5.18, "optB88-vdW": 4.84, "RPBE": 6.95, "range": "2.11 eV, 39% of their mean size (0.34 eV without RPBE)", "signs": "agree"}, "in_rev-vdW-DF2": {"bonded": "Ir to 3 Ir; C to 1 Ir (×3)", "bonds_to_the_slab_Å": {"Ir1–Ir(s)": [2.51, 2.59, 2.83], "C2–Ir(s)": [2.15], "C10–Ir(s)": [2.12], "C13–Ir(s)": [2.02]}, "own_bonds_Å": {"Ir1–C5": 2.2, "C2–C5": 1.47, "Ir1–C7": 2.12, "C5–C7": 1.43, "Ir1–C13": 2.11, "C10–C13": 1.49, "Ir1–C14": 2.15, "C13–C14": 1.43}, "bader_charge_e": -0.06, "bader_charges_e": {"Ir1": 0.32, "C2": -0.09, "C5": -0.08, "C7": -0.12, "C10": -0.1, "C13": -0.19, "C14": -0.1}, "work_function_eV": {"clean": 5.75, "with_it": 4.41}, "d_band_centre_of_the_bonded_atoms_when_clean_eV": -2.13, "largest_move_of_a_slab_atom_Å": 0.24, "wavenumbers_cm-1": "53 74 109 125 145 170 188 227 299 354 385 415 455 465 477 527 582 658 717 746 768 876 882 923 947 953 992 1008 1019 1046 1090 1173 1188 1260 1350 1358 1406 1417 1440 2910 2936 2963 2988 2998 3000 3025 3073 3089", "poses_and_their_eV_above_it_on_the_structures_mesh": [["Ir to 3 Ir; C to 1 Ir (×3)", 0.0], ["Ir to 3 Ir; C to 1 Ir (×4)", 0.11], ["Ir to 3 Ir; C to 1 Ir (×3)", 0.15], ["Ir to 4 Ir; C to 1 Ir (×4)", 0.2], ["Ir to 3 Ir; C to 1 Ir (×3)", 0.25], ["Ir to 4 Ir; C to 1 Ir (×5)", 0.25]], "structure_Å": "Ir1 0.00 0.00 2.06; C2 2.64 1.51 2.34; H3 3.12 2.49 2.50; H4 3.34 0.70 2.62; C5 1.36 1.41 3.06; H6 0.79 2.35 3.16; C7 1.01 0.31 3.90; H8 0.33 0.47 4.73; H9 1.75 -0.49 4.06; C10 -2.95 0.84 2.14; H11 -3.92 0.60 2.61; H12 -2.50 1.70 2.67; C13 -2.08 -0.37 2.09; C14 -1.49 -1.04 3.21; H15 -1.69 -0.66 4.22; H16 -1.27 -2.12 3.15; Ir(s) -1.85 -1.02 0.19; Ir(s) 0.95 -1.09 0.02; Ir(s) -0.50 1.47 -0.01; Ir(s) 2.23 1.35 0.24; Ir(s) -3.24 1.36 0.10"}, "run_times": ["a search for a fragment's poses with the learned potential PET-MAD (112 atoms): 1,361 s on 16 vCPUs (AMD EPYC).", "relaxations with a learned potential, and not DFT (112 atoms): 32 s on one shared H100.", "rev-vdW-DF2 relaxation of a slab, 7 runs (96 to 112 atoms): 58 to 664 s each on 16 vCPUs (AMD EPYC, Intel Xeon).", "rev-vdW-DF2 single point on a slab, with a search for lower electronic states, 3 runs (96 to 112 atoms): 37 to 734 s each on 16 vCPUs (AMD EPYC, Intel Xeon).", "r²SCAN+rVV10 single point on a slab, with a search for lower electronic states, 2 runs (96 to 112 atoms): 246 to 276 s each on 16 vCPUs (AMD EPYC).", "optB88-vdW single point on a slab, with a search for lower electronic states, 2 runs (96 to 112 atoms): 70 to 89 s each on 16 vCPUs (AMD EPYC).", "RPBE single point on a slab, with a search for lower electronic states, 2 runs (96 to 112 atoms): 52 to 228 s each on 16 vCPUs (AMD EPYC, Intel Xeon).", "rev-vdW-DF2 force constants of an adsorbate by finite differences in the DFT code, 3 runs (112 atoms): 765 to 2,669 s each on 16 vCPUs (AMD EPYC, Intel Xeon)."]}